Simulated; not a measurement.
{"formula": "LuBiO4", "space_group": "C2/c", "property": "Seebeck coefficient against doping and temperature", "of": {"carriers": "holes"}, "method": {"name": "Boltzmann equation at a constant relaxation time, on HSE06's bands with spin–orbit coupling", "program": "The DFT code and BoltzTraP2 26.3.1", "known_error": "In our tests on 16 doped crystals with gaps under 1 eV in r²SCAN, it missed 66 measured coefficients by 20 μV/K in the median, and nine in ten by under 70. Our tests had bands that were fitted to HSE06's levels at fewer k-points."}, "notes": ["Each mass is that of one parabolic band with as many holes and the same conductivity or Seebeck coefficient.", "The values without an axis are for grains of all orientations side by side. In so low a symmetry the axes are the conductivity's principal ones, which are found anew at each doping and temperature.", "While one sign of carrier conducts, the coefficient depends on how the relaxation time changes with energy, and not on its length. The second set of values has scattering in proportion to the density of states, which in doped crystals missed measurements by more, nearly always falling short, and sometimes had the wrong sign.", "Doping only moves the Fermi level in the static crystal's bands, which is crude at 10²¹ per cm³. Phonon drag and polarons are left out, and whether the crystal can be so doped or so heated isn't calculated."], "caution": "Some of these results are doubtful; see the notes after them.", "values": {"net_doping_per_cm3": [1e+18, 1e+19, 1e+20, 1e+21], "seebeck_coefficient_microvolt_per_K": {"300 K": [668, 470, 277, 114], "600 K": [777, 579, 382, 200], "900 K": [844, 645, 448, 258]}, "seebeck_coefficient_with_scattering_by_density_of_states_microvolt_per_K": {"300 K": [605, 407, 215, 65], "600 K": [701, 503, 306, 124], "900 K": [763, 565, 367, 178]}, "seebeck_coefficient_by_axis_microvolt_per_K": {"best conducting": {"300 K": [665, 468, 276, 112], "600 K": [760, 562, 364, 177], "900 K": [830, 632, 434, 245]}, "second": {"300 K": [675, 477, 280, 108], "600 K": [767, 568, 371, 185], "900 K": [819, 621, 423, 229]}, "third": {"300 K": [658, 460, 269, 138], "600 K": [841, 643, 448, 275], "900 K": [902, 704, 506, 312]}}, "conductivity_over_relaxation_time_1e18_per_ohm_m_s": {"300 K": [0.0078, 0.078, 0.77, 7.0], "600 K": [0.0065, 0.065, 0.64, 6.0], "900 K": [0.0054, 0.054, 0.53, 5.1]}, "conductivity_over_relaxation_time_by_axis_1e18_per_ohm_m_s": {"best conducting": {"300 K": [0.01, 0.1, 1.0, 9.8], "600 K": [0.0082, 0.082, 0.81, 7.4], "900 K": [0.0062, 0.062, 0.62, 5.8]}, "second": {"300 K": [0.0095, 0.095, 0.95, 8.3], "600 K": [0.0077, 0.077, 0.76, 6.8], "900 K": [0.0059, 0.059, 0.58, 5.3]}, "third": {"300 K": [0.0035, 0.035, 0.34, 2.8], "600 K": [0.0035, 0.035, 0.35, 3.7], "900 K": [0.004, 0.04, 0.4, 4.1]}}, "fermi_level_below_the_valence_band_top_eV": {"300 K": [-0.13, -0.07, -0.01, 0.08], "600 K": [-0.33, -0.22, -0.09, 0.04], "900 K": [-0.56, -0.39, -0.21, -0.02]}, "conductivity_mass_in_electron_masses": {"300 K": [3.6, 3.6, 3.7, 4.1], "600 K": [4.3, 4.4, 4.4, 4.7], "900 K": [5.2, 5.2, 5.3, 5.5]}, "seebeck_mass_in_electron_masses": {"300 K": [3.9, 3.9, 3.9, 4.2], "600 K": [4.5, 4.5, 4.5, 4.8], "900 K": [5.0, 5.0, 5.0, 5.2]}, "highest_power_factor_over_relaxation_time_1e10_W_per_m_K2_s": {"300 K": 9.2, "600 K": 24, "900 K": 34}, "doping_at_that_power_factor_per_cm3": {"300 K": 7e+20, "600 K": 1e+21, "900 K": 1e+21}, "seebeck_coefficient_at_that_power_factor_microvolt_per_K": {"300 K": 132, "600 K": 200, "900 K": 258}, "gap_of_these_bands_eV": 2.07}, "structure": {"cell": {"a": 7.169, "b": 10.979, "c": 5.201, "beta": 131.8}, "sites": [["Lu", "4e", 0, 0.134, 0.25], ["Bi", "4e", 0, 0.6065, 0.25], ["O", "8f", 0.1824, 0.2807, 0.672], ["O", "8f", 0.248, 0.0279, 0.761]], "relaxed_in": "r²SCAN", "starting_structure": "a calculated one from the Open Quantum Materials Database"}, "ground_state": {"method": "r²SCAN", "program": "dft", "energy_above_hull_meV_per_atom": 0, "magnetic_order": "none"}, "notes_on_the_results": {"notes": ["HSE06's levels were calculated at every k-point. A rough fit to them, from r²SCAN's bands, served only to choose the first of those k-points.", "The bands have a gap of 2.07 eV, against a gap of 0.99 eV in r²SCAN with spin–orbit coupling.", "Within 0.3 eV of their top, the valence bands have maxima at the zone-boundary point k = (0, 1, 0) (one valley), at the zone-boundary point k = (1, 0, −0.5) (one valley, 0.20 eV lower), at a point near k = (0.6, 0, −0.02) (2 valleys, 0.24 eV lower) and at a point near k = (0.33, 0, −0.29) (2 valleys, 0.26 eV lower). Here k is in the reciprocal axes of the conventional cell. Valleys with a barrier of under 15 meV between them count as one. Where two bands cross, the interpolation can make the crossing look like a valley.", "The sums count the calculated bands' states within 1.2 eV of the band edges, with BoltzTraP2's limit on the Fermi function's argument (fd._FD_XMAX) set to 60. For the second set, our script finds the mean squared velocity at each energy in bins of 0.005 meV, on up to eight randomly shifted k-meshes.", "BoltzTraP2 interpolated the bands from 224 k-points that symmetry leaves distinct, and misses further points near the edges by about 2 meV. As a check, the sums were repeated with those further points in the interpolation, with other random shifts. That changes the given tables of Seebeck coefficients and conductivities by 1% or less, with a coefficient's size taken as at least 86 μV/K and at most 500.", "The highest power factor is sought among the dopings of 10¹⁷ to 10²¹ per cm³ that give the coefficient the carriers' own sign, and leave the Fermi level within 0.5 eV of the gap. At 600 and 900 K it is still rising at one of those limits.", "The remaining notes are on the crystal's structure and ground state.", "At its size, the gap in r²SCAN is typically 20 to 40% too narrow, by our tests, and can be under half the real one."]}, "run_times": {"this_property": ["r²SCAN+SOC single point with band energies, 6 runs (12 atoms, 128 k-points): from 20 s (bands at 34 k-points) to 51 s (bands at 100 k-points) on 16 vCPUs, summing to 2.7 min.", "Gaussian-process model of a hybrid's correction to the bands, 4 runs: 2 to 4 s each on 4 vCPUs (Intel Xeon), summing to 10 s.", "HSE06+SOC single point with band energies, 7 runs (12 atoms, 36 k-points, light settings): from 2.0 min (bands at 12 k-points) to 19 min (bands at 82 k-points) on 16 vCPUs, summing to 45 min.", "BoltzTraP2, band interpolation and Boltzmann transport, 2 runs (12 atoms, 10 bands): 26 s (256 irreducible k-points) and 33 s (224 irreducible k-points) on 4 vCPUs (Intel Xeon).", "BoltzTraP2, band interpolation and search for valleys (12 atoms, 10 bands, 224 irreducible k-points): 4 s on 4 vCPUs (Intel Xeon).", "Together these used 13 vCPU-hours."]}}